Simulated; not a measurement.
{"formula": "RhAgZn4", "space_group": "C2/m", "property": "optical response and colour of a metal", "method": {"name": "r²SCAN", "program": "dft", "known_error": "In our tests on 21 metals, its reflectance near 633 nm missed the measured one by 4 percentage points in the median, but by 19 to 28 in copper, TiN and AuAl₂, and in an earlier test by 38 in VN."}, "notes": ["The spectrum is that of independent particles, without local fields or spin–orbit coupling. The free electrons' damping isn't calculated, but taken as 0.1 eV. The transitions between bands are smeared by 0.1 eV, and their lifetimes, which would smooth peaks and dips, are left out.", "A reflectance is a flat surface's at normal incidence, and the colour is that of its mirror reflection in daylight. They and ε are means over polarisations. The film is free-standing and has that mean ε, and the sunlight is AM1.5G. The sphere is far smaller than the wavelength, and a value for a range is a mean over photon energy. The dip is the lowest clear local minimum from 390 to 750 nm, and its place is only rough.", "The lowest plasmon is taken as the first energy at which ε₁ rises through zero with an ε₂ under 2, or under 5 if that zero is sharp. The strongest peak of energy loss can lie far higher. Over 8 eV ε₁ often grazes zero, so the plasmon can be many eV wide, and another zero could have counted. Its energy hasn't been tested against measurement."], "structure": {"cell": {"a": 9.327, "b": 2.92, "c": 6.735, "beta": 111.1}, "sites": [["Rh", "2a", 0, 0, 0], ["Ag", "2c", 0, 0, 0.5], ["Zn", "4i", 0.3316, 0, 0.6811], ["Zn", "4i", 0.3352, 0, 0.1542]], "relaxed_in": "r²SCAN", "starting_structure": "a calculated one from the Alexandria database"}, "values": {"unscreened_plasma_energy_of_free_electrons_eV": 6.65, "least_unscreened_plasma_energy_over_polarisations_eV": 5.95, "polarisation_of_plasmon_and_onset": "in the direction in which the crystal conducts best", "lowest_plasmon_eV": 11.94, "interband_onset_eV": null, "reflectance_percent": {"450 nm": 51, "550 nm": 56, "633 nm": 60, "650 nm": 62}, "permittivity_at_633_nm": {"ε1": -7.0, "ε2": 14}, "dip_in_reflectance": {"wavelength_nm": 460, "reflectance_percent": 50}, "interband_ε2": {"0.5 eV": 50, "0.75 eV": 44, "1 eV": 31, "1.25 eV": 21, "1.5 eV": 17, "2 eV": 13, "3 eV": 14, "5 eV": 7.4}, "plasmonic_quality_−ε1/ε2_at_633_nm": 0.52, "colour_CIELAB": {"L*": 80, "a*": 2, "b*": 5, "C*": 5}, "sunlight_absorbed_by_an_opaque_piece_percent": 33, "daylight_through_a_10_nm_film_percent": 32, "width_of_hyperbolic_range_eV": 0.0, "absorption_of_a_small_sphere_in_water_um2_per_um3": {"400 to 700 nm": 18, "700 to 1350 nm": 4.7}, "mean_interband_ε2_from_800_to_2500_nm": 32}, "ground_state": {"method": "r²SCAN", "program": "dft", "energy_above_hull_meV_per_atom": 82, "magnetic_order": "none"}, "notes_on_the_results": {"notes": ["The free electrons' plasma energy is 6.65 eV (7.1 nearly perpendicular to the ab plane, 6.8 at 4° from a and 5.9 along b). The plasmon is given for light polarised in the direction in which the crystal conducts best. With the transitions between bands, the lowest plasmon lies at 11.94 eV, where that polarisation's ε₁ rises through zero and ε₂, with the free electrons' part, is 1.6.", "For light polarised in the direction in which the crystal conducts best, the ε₂ of the transitions between bands is already over 1 at 0.3 eV, the lowest energy that is looked at, so no onset is given. A clear window, in which it stays under 1 just above the plasmon, is looked for only where the plasmon lies under 5 eV.", "At 633 nm, by axis, ε is −14 + 13i along c, −7.8 + 14i perpendicular to the bc plane and 0.54 + 14i along b. Depending on the polarisation, the reflectance runs from 47 to 72%, a contrast of 25 points.", "The absorption of a small sphere of it in water has no strong, clear peak between 0.5 and 5 eV, but rises to 74 μm² per μm³ by 5 eV. The sphere's plasmon needs ε₁ near −3.5 and a small ε₂.", "From 1.93 eV to 2.80 eV, ε₁ is negative for one polarisation and positive for another. But to count as hyperbolic it has to be larger in size than ε₂ in both, and no such range is 0.05 eV wide. Within that stretch it comes nearest at 2.28 eV, where ε is −8.0 + 11i nearly perpendicular to the ab plane and 5.5 + 16i along b."]}, "run_times": {"this_property": ["r²SCAN single point with independent-particle optics (6 atoms, 768 k-points, 384-point k-mesh for the optics, 75 bands, k·p interpolation between the k-points): 65 s on 4 vCPUs (AMD EPYC)."]}}